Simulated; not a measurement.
{"formula": "ZrTiO4", "space_group": "P1", "property": "spin–orbit splittings at the band edges", "method": {"name": "r²SCAN with spin–orbit coupling", "program": "dft", "known_error": "In our tests on 11 semiconductors with no atom heavier than tellurium, r²SCAN's split-off energies were typically 5% under the measured ones (in Carrier and Wei, arXiv:cond-mat/0403409), while its gaps are usually too narrow, and its spin splittings have had only one test against measurement (Sakano et al., arXiv:1205.3005)."}, "notes": ["The bands, and so the gap, were made self-consistent with spin–orbit coupling, with no atom moved.", "Coordinates of k are in the reciprocal axes of the conventional cell.", "The remaining notes are on the crystal's structure and ground state.", "In a wide-gap oxide of Ti, V, Nb, Ta, Mo or W, the gap in r²SCAN is typically 0 to 15% below the measured edge of absorption, by our tests."], "caution": "The crystal's structure or ground state is in some doubt; see the notes after the results.", "values": {"r²SCAN_gap_without_the_coupling_eV": 3.19, "r²SCAN_gap_with_the_coupling_eV": 3.18, "valence_top_at": "zone-boundary point k = (0, 0, 0.5)", "conduction_bottom_at": "near k = (0.02, −0.1, 0.27)", "valence_spin_splitting_meV": 0, "valence_spin_splitting_coefficient_α_eV_Å": "under 0.05", "conduction_spin_splitting_meV": 6}, "measured": ["Measured on ZrTiO4 (alloy, Pbcn): band gap 3.65 eV (diffuse reflectance at room temperature)."], "structure": {"cell": {"a": 4.911, "b": 5.388, "c": 10.003, "alpha": 94.71, "beta": 92.35, "gamma": 91.24}, "sites": [["Zr", "1a", 0, 0, 0], ["Zr", "1a", 0.0196, 0.0174, 0.5008], ["Zr", "1a", 0.4355, 0.5022, 0.0041], ["Zr", "1a", 0.9476, 0.577, 0.7198], ["Ti", "1a", -0.0239, 0.5894, 0.2366], ["Ti", "1a", 0.4733, 0.4774, 0.4781], ["Ti", "1a", 0.4938, 0.1166, 0.7422], ["Ti", "1a", 0.521, 0.0763, 0.2339], ["O", "1a", 0.177, 0.6934, 0.8918], ["O", "1a", 0.2146, 0.665, 0.3951], ["O", "1a", 0.2295, 0.8801, 0.6532], ["O", "1a", 0.177, 0.332, 0.1395], ["O", "1a", 0.2722, 0.8297, 0.145], ["O", "1a", 0.2344, 0.1976, 0.8783], ["O", "1a", 0.237, 0.3633, 0.6153], ["O", "1a", 0.3112, 0.1639, 0.3842], ["O", "1a", 0.6568, 0.1757, 0.0735], ["O", "1a", 0.6657, 0.4201, 0.8334], ["O", "1a", 0.7238, 0.2316, 0.594], ["O", "1a", 0.7102, 0.4109, 0.3192], ["O", "1a", 0.7397, 0.9183, 0.8191], ["O", "1a", 0.7392, 0.7098, 0.5561], ["O", "1a", 0.7993, 0.9163, 0.3145], ["O", "1a", 0.7855, 0.6845, 0.081]], "relaxed_in": "r²SCAN", "starting_structure": "a calculated one from the Materials Project"}, "ground_state": {"method": "r²SCAN", "program": "dft", "energy_above_hull_meV_per_atom": 21, "magnetic_order": "none"}, "notes_on_the_results": {"notes": ["Without the coupling, neither edge is a threefold level that lies clear of the other bands, so no split-off energy is given.", "Spins at the valence edge: the band's two branches lie within 1 meV of each other. Near the zone-boundary point k = (0, 0, 0.5) they have no splitting that is linear in k, or one with a coefficient under 0.05 eV Å. The fit gives about 0.007, which is too small to be resolved here.", "Spins at the conduction edge: the band's two branches lie 5.7 meV apart. The edge lies 0.197 Å⁻¹ from the zone-boundary point k = (0, 0, 0.5), where time reversal makes them meet, and 7.8 meV lower than the band there. That is more than the splitting, so the edge has been moved by something else, and no linear coefficient describes it.", "The remaining notes are on the crystal's structure and ground state.", "The crystal's relaxation moved far from the starting structure.", "Another structure of this formula, one from Alexandria in space group P2/c, lies 17 meV per atom below the crystal."]}, "run_times": {"this_property": ["r²SCAN+SOC single point with band energies (24 atoms, 40 k-points, with a search for the band edges over many further k-points): 90 s on 16 vCPUs (AMD EPYC)."]}}